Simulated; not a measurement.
{"formula": "SrPdBi2", "space_group": "Cmcm", "property": "plasma frequency and Fermi velocity", "method": {"name": "r²SCAN+rVV10", "program": "The DFT code and BoltzTraP2 26.3.1", "known_error": "In our tests on 28 metals, its plasma frequencies missed the measured ones by 13% in the median and were mostly too high, most of all in the magnets Fe and FeSn, at 1.7 and 2.6 times the measured."}, "notes": ["BoltzTraP2 interpolated the bands from 2660 irreducible k-points. The sums over the Fermi surface are at 300 K, without spin–orbit coupling. The plasma frequency is Drude's, unscreened. All electrons are taken to have one mean free path λ, which isn't calculated. Correlations that make electrons heavier are left out."], "caution": "The crystal's structure or ground state is in some doubt; see the notes after the results.", "values": {"plasma_frequency_eV": 3.97, "rms_fermi_velocity_1e5_m_per_s": 6.98, "resistivity_times_mean_free_path_1e-16_ohm_m2": 23.1, "lowest_plasma_frequency_eV": 2.38, "highest_plasma_frequency_eV": 5.05, "resistivity_times_mean_free_path_along_best_axis_1e-16_ohm_m2": 15.3, "resistivity_times_mean_free_path_along_worst_axis_1e-16_ohm_m2": 52.6}, "structure": {"cell": {"a": 4.763, "b": 19.007, "c": 5.158}, "sites": [["Sr", "4c", 0, 0.1069, 0.25], ["Pd", "4c", 0, 0.3173, 0.25], ["Bi", "4c", 0, 0.4583, 0.25], ["Bi", "4c", 0, 0.7447, 0.25]], "relaxed_in": "r²SCAN+rVV10", "starting_structure": "a calculated one from the Open Quantum Materials Database"}, "ground_state": {"method": "r²SCAN+rVV10", "program": "dft", "energy_above_hull_meV_per_atom": 42, "magnetic_order": "none"}, "notes_on_the_results": {"notes": ["The plasma frequency is 5.05 eV along c, 4.02 along a and 2.38 along b, with a root mean square of 3.97. On their own k-mesh, these sums have 0.36 states per eV and atom at the Fermi level.", "The resistivity times λ is 15.3 × 10⁻¹⁶ Ω m² along c, 22.1 along a and 52.6 along b, with a harmonic mean of 23.1.", "The remaining notes are on the crystal's structure and ground state.", "Another structure of this formula, one from Alexandria in space group P4/nmm, lies 9 meV per atom below the crystal."]}, "run_times": {"this_property": ["r²SCAN+rVV10 single point with band energies, 10 runs (8 atoms, 216 k-points): from 8 s (bands at 68 k-points) to 64 s (bands at 1,050 k-points) on 16 vCPUs (Intel Xeon), summing to 4.8 min.", "BoltzTraP2, band interpolation and Boltzmann transport, 5 runs (8 atoms, 5 bands): from 4 s (68 irreducible k-points) to 52 s (2,660 irreducible k-points) on 4 vCPUs (AMD EPYC), summing to 75 s.", "Together these used 82 vCPU-minutes."]}}